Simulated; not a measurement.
{"formula": "Sr3CrN4", "space_group": "Pbca", "property": "orbital make-up of the electronic states", "method": {"name": "r²SCAN, with Löwdin's projections of the states", "program": "our DFT code", "known_error": "In our tests on 61 crystals, our DFT code and VASP agreed within 0.05 eV on a centre and 1 point on a share nine times in ten, but another choice of orbitals often changes a share by 10 to 60% of itself, and typically moves a centre by 0.1 eV, or by 0.3 for an early metal's d and 0.7 for a metal's p."}, "notes": ["Our DFT code projects the states on free atoms' orbitals, made orthogonal by Löwdin's method, and our own script averages over energy, so counts and shares are approximate.", "A shell's centre is the mean energy of the middle 80% of its filled states, over all its element's atoms, and its marks are the means around their 10% and 90% points. Its count includes its share of the bonds, so a formally empty shell has one too.", "What a shell has below the lowest energy that is counted, as in the 2s bands of N, O and F, is left out, so its count can be short.", "Energies are from the valence-band top, and states are counted down to −12 eV. A shell may have gaps between its marks, so its centre is a mean and needn't be a level. Weight in a distant band can pull a mark far out, and the centre too.", "The shares of the highest filled and the lowest empty state are means over any states that are degenerate with them. Those within 0.3 eV can differ, since a flatter band nearby can outweigh that state.", "The rest of the states lies in shells that aren't named, such as most elements' outer s, or in no orbital, as between the atoms. Most metals' empty p shells aren't projected on, so their neighbours' counts and shares take in part of that weight.", "The empty d shell of Sr is projected on for the shares, and not for the counts.", "The d shell of Sr is wide enough to take in part of the neighbours' states, so its weight in the filled states can be too high.", "The remaining notes are on the crystal's structure and ground state.", "The gap in r²SCAN is typically 20 to 30% too narrow, by our tests."], "structure": {"cell": {"a": 9.559, "b": 11.228, "c": 10.17}, "sites": [["Sr", "8c", 0.0292, 0.1061, 0.1279], ["Sr", "8c", 0.1275, 0.6443, 0.0272], ["Sr", "8c", 0.1971, 0.114, 0.7188], ["Cr", "8c", 0.1957, 0.1117, 0.4016], ["N", "8c", 0.0694, 0.011, 0.3464], ["N", "8c", 0.1205, 0.221, 0.497], ["N", "8c", 0.1886, 0.5338, 0.5024], ["N", "8c", 0.2143, 0.6728, 0.2692]], "relaxed_in": "r²SCAN", "starting_structure": "a measured one from the Crystallography Open Database"}, "values": {"filled_shells": {"Cr 3d": {"electrons_per_atom": 4.2, "centre_eV": -3.06, "lower_mark_eV": -3.5, "upper_mark_eV": -2.6}, "N 2p": {"electrons_per_atom": 4.4, "centre_eV": -1.8, "lower_mark_eV": -3.2, "upper_mark_eV": -0.3}}, "shares_within_0.3_eV_of_the_valence_band_top_percent": {"N 2p": 87, "Sr 4d": 10, "Cr 3d": 1, "the rest": 3}, "shares_within_0.3_eV_of_the_conduction_band_bottom_percent": {"Cr 3d": 42, "Sr 4d": 33, "N 2p": 17, "the rest": 8}, "shares_of_the_highest_filled_state_percent": {"N 2p": 90, "Sr 4d": 7, "the rest": 2}, "shares_of_the_lowest_empty_state_percent": {"Cr 3d": 41, "Sr 4d": 36, "N 2p": 16, "the rest": 7}}, "ground_state": {"method": "r²SCAN", "program": "our DFT code", "energy_above_hull_meV_per_atom": 0, "magnetic_order": "none"}, "run_times": {"this_property": ["Our DFT code, r²SCAN single point with density of states, 2 runs (64 atoms, 3×3×3 k-mesh, 180-point k-mesh for the density of states): 4.7 to 7.2 min each on 16 vCPUs (AMD EPYC).", "Of these, the runs added for the analysis of the shells (methods run: r²SCAN) used 75 vCPU-minutes.", "Of these, the runs added for the analysis of the band edges (methods run: r²SCAN) used 1.9 vCPU-hours.", "A calculation may also rest on runs that weren't added for it."]}}